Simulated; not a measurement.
{"formula": "InSbSe3", "space_group": "Pnma", "property": "lattice thermal conductivity", "of": {"temperature_K": 600}, "method": {"name": "the phonons' Boltzmann equation with three-phonon, four-phonon and isotope scattering, and wave-like tunnelling between branches, on forces from r²SCAN+rVV10", "program": "The DFT code, phono3py 4.13 and FourPhonon 1.3, with our own scripts for the force constants", "known_error": "In our tests near 300 K, some in PBEsol, crystals that were too anharmonic for this method or had imaginary modes came out at 0.3 to 4 times the measured value."}, "notes": ["The crystal is taken as perfectly ordered, and any mixing of its elements on one kind of site, as in a solid solution, would usually lower the conductivity, and greatly if their masses differ widely.", "An element's sites are numbered in the order in which the structure lists them.", "Wavevectors q are in the reciprocal axes of the conventional cell.", "The values leave out spin–orbit coupling.", "The remaining notes are on the crystal's structure and ground state.", "The gap in r²SCAN+rVV10 is typically 20 to 30% too narrow, by our tests."], "caution": "Some of these results are doubtful; see the notes after them.", "structure": {"cell": {"a": 9.744, "b": 4, "c": 13.904}, "sites": [["In", "4c", 0.1481, 0.25, 0.0454], ["Sb", "4c", 0.0288, 0.25, 0.6429], ["Se", "4c", 0.0048, 0.25, 0.8811], ["Se", "4c", 0.161, 0.25, 0.4771], ["Se", "4c", 0.3065, 0.25, 0.2069]], "relaxed_in": "r²SCAN+rVV10", "starting_structure": "a calculated one from the Materials Project"}, "values": {"conductivity_W_per_m_K": null}, "ground_state": {"method": "r²SCAN+rVV10", "program": "dft", "energy_above_hull_meV_per_atom": 0, "magnetic_order": "none"}, "notes_on_the_results": {"notes": ["The conductivity isn't settled, since at 600 K the calculated widths of its phonons are on average 10.5% of their frequencies, and we trust this perturbation theory only up to 8%. The fitted force constants give no imaginary phonon.", "Much of the heat would pass by tunnelling between modes, which this method overestimates in a crystal of weakly bound layers, chains or molecules. The solution itself came to 0.52 W/(m K), as a mean over directions. That and the figures below may be far off, and count as no values. In our tests, crystals that were too anharmonic mostly came out at 0.4 to 0.9 times their measured conductivities, but CuI at 4 times. The force constants were fitted to the forces in 70 randomly displaced supercells, with Born charges found by perturbation theory with r²SCAN.", "By direction, the solution came to 0.43 W/(m K) along a, 0.79 along b and 0.34 along c. The lowest isn't settled, since much of it is tunnelling between modes, which this method overestimates across weakly bound layers or chains. The middle principal value, 0.43, may be too high, since 53% of it is tunnelling between modes, which this method overestimates across weakly bound chains or molecules.", "The heat capacity is 1.52 MJ/(m³ K). In displacements as large as classical thermal motion's, the cubic forces are 26% of the harmonic ones. The strongest bonds set that figure, which says little of a loosely held atom. Over all the modes, most of which carry little heat, the phonons' widths are on average 10.5% of their frequencies. Four-phonon collisions make 17% of the scattering of those that carry the heat.", "Half of the heat is carried by phonons below 25 cm⁻¹, and nine tenths below 92, in a spectrum that reaches 222. Half is carried by free paths of over 5.0 nm, in modes that hold 0.96% of the heat capacity. Half is carried by phonons that are faster than 1.4 km/s, and half by those that live longer than 3.9 ps. These medians follow whichever modes still carry the heat, so more scattering can raise them.", "By frequency, in steps of 20 cm⁻¹ from zero, the shares of the heat are 38, 27, 8, 14, 4, 2, 1 and 2%, with 4% above 160. By branch, counted from the lowest at each wavevector, the first 6 carry 23, 20, 12, 6, 5 and 2%, and the other 54 together 32%.", "These are the 8 modes with the largest shares of the heat on this mesh of 375 wavevectors, each with its number of equivalent wavevectors, its frequency, speed and lifetime, and their joint share: branch 2 at q = (0, 0, 1/5), ×2, 8 cm⁻¹, 1.6 km/s, 83 ps, 4.1%; branch 1 at q = (0, 1/15, 0), ×2, 10 cm⁻¹, 1.8 km/s, 35 ps, 2.8%; branch 3 at q = (1/5, 0, 0), ×2, 18 cm⁻¹, 2.3 km/s, 15 ps, 2.7%; branch 1 at q = (1/5, 1/15, 1/5), ×8, 14 cm⁻¹, 1.5 km/s, 12 ps, 2.3%; branch 2 at q = (1/5, 1/15, 0), ×4, 13 cm⁻¹, 1.5 km/s, 17 ps, 2.0%; branch 3 at q = (0, 1/15, 0), ×2, 19 cm⁻¹, 3.3 km/s, 7.1 ps, 1.9%; branch 1 at q = (0, 0, 1/5), ×2, 6 cm⁻¹, 1.2 km/s, 60 ps, 1.8%; branch 4 at q = (1/5, 0, 1/5), ×4, 22 cm⁻¹, 2.0 km/s, 8.6 ps, 1.7%. The modes nearest Γ also stand for the longer waves that the mesh misses, so their shares, and those of the lowest frequencies, depend on the mesh. The four-phonon rates are sampled at random, so the lifetime and share of a mode that is scattered mostly that way can be far off.", "It would be 13% higher without four-phonon scattering, the same with one isotope of each element, and 1% lower by relaxation times, which treat every collision as resisting the flow. Tunnelling between modes gives 44% of it, or 0.23 W/(m K), which is left out of the shares of the heat above. Our own correction for the longest sound waves, which phono3py's mesh samples poorly, gives 7% of the conductivity. In grains of 100 nm, whose walls scatter every phonon, it is 0.48 W/(m K), or 92% as much. Of the heat in those grains, tunnelling aside, half is carried below 29 cm⁻¹ and nine tenths below 100, and the lowest three branches carry 49%. Tunnelling isn't calculated again for the mean values without four-phonon scattering, with one isotope of each element and in grains, but is held at 0.23 W/(m K).", "By the fitted force constants, the lowest optical mode at Γ is 20 cm⁻¹, moving the atoms mostly along a, with 49% of its kinetic energy on Se (20% on Se3 and 15% on Se2), 29% on Sb and 22% on In; and the lowest mode of the waves that double the cell, at q = (0, 0, 1/2), is 14 cm⁻¹, moving the atoms mostly along a, with 50% of its kinetic energy on Se (17% on Se3 and 17% on Se2), 26% on Sb and 24% on In. Under 40 cm⁻¹ the fit can be off by tens of cm⁻¹, and can hide a weak instability.", "At 600 K its phonons are strongly damped. Heat then also shifts their frequencies, which is left out, and can change the value by a third or more.", "A separate calculation of its harmonic spectrum, by frozen waves, found no imaginary mode at its own wavevectors."]}, "run_times": {"this_property": ["Drawing of randomly displaced supercells: 1 s on 4 vCPUs (Intel Xeon).", "r²SCAN+rVV10 single point, 74 runs: from 16 s (80 atoms, 2 k-points) to 1.7 min (100 atoms, 12 k-points) on 16 vCPUs (AMD EPYC), summing to 50 min.", "r²SCAN DFPT permittivity and Born charges with their ground state (20 atoms, 48 k-points, further k-points of its own for the field's response): 12 min on 4 vCPUs (Intel Xeon 6975P-C).", "phono3py and FourPhonon, phonon Boltzmann transport with three-phonon scattering and randomly sampled four-phonon processes, after a fit of force constants to given forces (20 atoms, 375 three-phonon q-points): 5.6 min on 16 vCPUs (AMD EPYC).", "Together these used 16 vCPU-hours."]}}